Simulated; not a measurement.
{"property": "core-level binding energies and their shifts (XPS)", "surface": "bare β-Si₃N₄(0001)", "species": "SiMe3Cl (chlorotrimethylsilane), adsorbed whole. Its Cl is bonded to 1 Si of the surface.", "structure_from": "r²SCAN+rVV10 in our DFT code relaxed it, after a search with a learned potential. It's the lowest structure found in which the adsorbate stays whole, but the search also met a lower product of a reaction. In that functional it lies at -1.15 eV from the clean slab and the free adsorbate.", "series": ["Core levels after adsorption of trimethylsilyl compounds, Me3SiX, on bare β-Si₃N₄(0001), changing the group X", "Core levels after adsorption of the methylchlorosilanes on bare β-Si₃N₄(0001), changing the number of Cl", "Core levels after adsorption of SiMe3Cl on β-Si₃N₄(0001), changing how the surface is ended"], "slab": "The slab was cut from the bulk crystal, with five atomic planes. Its lowest layers are held at the bulk's places, and their cut bonds are capped with H. Its top was annealed with the learned potential PET-MAD-S 1.6, and r²SCAN+rVV10 then chose among several forms. Here its cell has 46 Si, 60 N, 27 H, 3 C and Cl in all, on 1.50 nm², which makes 0.67 of the added species per nm². This is the cleaved face, whose threefold Si and twofold N atoms have states in the gap. The crystal's own narrow channels run straight through the slab, to its held back. The clean face is metastable, as a rearranged form of a slab of 123 atoms lies about 1.5 eV lower in r²SCAN+rVV10.", "definition": "A binding energy is the energy that takes one electron out of that atom's core shell, with the other electrons relaxed and the nuclei held, as in the main line of an X-ray photoelectron spectrum (XPS). It counts from the clean face's vacuum level, with the substrate's own lines held where they are on the clean face, as spectra are aligned in practice. A measured spectrum counts from the sample's Fermi level, and so lies several eV lower, so it's the distances between the lines here, the substrate's included, that compare with one. A shift is this line less the other, so that a positive one is a higher binding energy. Its initial-state part is the change in the depth of the shell's Kohn–Sham level without a hole, and its final-state part is the rest, which is negative where the hole is better screened. Satellites, multiplets and vibrations are left out.", "method": "Plane-wave PAW DFT in VASP 6.6.1, in r²SCAN, HSE06 and PBEsol, all on that one structure, with a cutoff of 450 eV, real-space projectors, Gaussian smearing of 0.05 eV, the Γ point, and the Coulomb kernel cut off across the vacuum. The PAW files are Si_GW, N_GW, H, C and Cl_GW. Each energy is the difference of two self-consistent total energies, with and without the hole (ΔSCF). The hole is spherical and has no spin, and the rest of the core is frozen. The runs have no spin. The electron leaves the slab. Our own classical correction turns the thin slab, with a hole in every cell, into a thick solid with one hole. It treats the hole as a charge in a layered dielectric (after Komsa and Pasquarello, Phys. Rev. Lett. 110, 095505, 2013), whose permittivity is the slab's own answer to a field in r²SCAN. With a hole the bands' fillings are held, with few or no empty bands, so VASP's warnings of too few bands and of their order are expected. The energy is minimised until a step gains under 3 meV, or for at most 16 steps (twice, if those still gain over 30), in PBEsol from the ground state's orbitals, and then in each other functional from the last one's. That aims at the state which grows out of the ground state, though where the hole pulls an empty level down, electrons can drift into it. Charges are Bader's, from critic2, and count the hole's own. They're only a rough guide to a shift, since a hole makes its atom's basin swell, and the border between two atoms of one element moves easily. So a species' gain of Bader electrons overstates what the hole draws from the slab, most of all where its atom is bonded to the surface. A bond here is a distance within about 0.4 Å of the sum of two covalent radii.", "scale": "The calculation gives only differences, so each functional is made to match one measured line of each element, which no shift depends on: Si 2p3/2 at 107.1 eV in SiH4 gas (our estimate from the 107.3 eV that Ozaki et al., 2016 give for Si 2p, which we take for the doublet's centre); Cl 2p3/2 at 207.39 eV in HCl gas (as given by Beach, 1985); C 1s at 290.84 eV in CH4 gas (as given by Wang and Chong, 2025); N 1s at 405.52 eV in NH3 gas (as given by Jana and Herbert, 2023).", "known_errors": "Our lab check was on OH, water and small molecules on oxides, half of them on TiO₂. r²SCAN missed 14 measured shifts between two lines of one element in one sample by 0.30 eV on average, or 11% of their mean size (HSE06 by 0.31 eV and PBEsol by 0.29 eV), and by 1.1 at most, and had the right sign in 14 of the 14 of 0.2 eV or more. It missed 4 distances between lines of unlike elements by 0.34 eV on average, or 0.16% (HSE06 by 0.26 eV and PBEsol by 0.53 eV), and by 0.5 at most. That met our own marks. It had no case like this one, with such a species on this sort of substrate, so these values' errors may be larger. On the molecules by which we chose the PAW files, r²SCAN's shifts differed on average from those of all-electron PySCF, whose whole core relaxes, by 0.18 eV for Si (7%; 6 molecules; 0.11 eV in the final-state part alone), 0.09 eV for Cl (3%; 7 molecules; 0.03 eV in the final-state part alone), 0.05 eV for C (1%; 10 molecules; 0.03 eV in the final-state part alone) and 0.04 eV for N (1%; 8 molecules; 0.02 eV in the final-state part alone). In tests on a few insulators and semiconductors, a line moved by 0.03 eV on average and 0.16 at most with the holes twice as far apart, at the same coverage (21 holes, in PBEsol); by 0.03 eV on average and 0.10 at most with a thicker slab (9 holes, in PBEsol); by 0.01 eV on average and 0.08 at most with a finer k-mesh (15 holes, in PBEsol); by 0.03 eV on average and 0.13 at most with a cutoff of 600 eV and exact projectors (9 holes, in r²SCAN). Between our thin slabs of one compound, the distance of the substrate's own lines from each other varies by up to about 0.4 eV (0.7 in SrTiO₃). No shift of a surface species from a free molecule was checked against measurements, and such a one also has the error of the face's vacuum level. The lines are for this coverage, and include the field of the species in the other cells. In three PBEsol tests outside metals, a quarter of the coverage moved a line by 0.14 to 0.37 eV, or 14 to 27% of the species' change to the vacuum level. A line also depends on its structure: bonds 0.02 Å shorter moved one molecule's Hf 4f by 0.22 eV.", "substrate": {"about": "Its own lines are of a hole on one atom near the clean slab's middle, which is only 3 Å under its outermost atoms, moved by their initial-state shifts to the mean of that element's atoms there.", "binding_energy_eV": {"Si 2p3/2": {"r²SCAN": 106.81, "HSE06": 106.81, "PBEsol": 106.73}, "N 1s": {"r²SCAN": 402.64, "HSE06": 402.66, "PBEsol": 402.81}}, "standard_deviation_of_those_atoms'_levels_in_r²SCAN_eV": {"Si": 0.15, "N": 0.25}, "electronic_permittivity_in_the_slab's_middle_in_r²SCAN": 4.3, "change_of_the_vacuum_level_from_the_clean_face's_in_r²SCAN_eV": -1.14}, "lines": [{"line": "Si 2p3/2", "atom": "Si1", "which_is": "Si in SiMe3Cl, bonded to 3 C and Cl", "atoms_like_it_with_itself": 1, "bond_lengths_ang": {"C": [1.84, 1.84, 1.85], "Cl": [2.19]}, "height_over_the_clean_face's_outermost_heavy_atom_ang": 3.0, "binding_energy_eV": {"r²SCAN": 107.45, "HSE06": 107.53, "PBEsol": 107.37}, "shifts": [{"from": "the substrate's own line", "eV": {"r²SCAN": 0.64, "HSE06": 0.72, "PBEsol": 0.64}, "initial-state_part_in_r²SCAN_eV": 0.28, "final-state_part_in_r²SCAN_eV": 0.36}, {"from": "free SiMe3Cl's Si bonded to 3 C and Cl", "eV": {"r²SCAN": 0.54, "HSE06": 0.58, "PBEsol": 0.47}, "initial-state_part_in_r²SCAN_eV": 1.62, "final-state_part_in_r²SCAN_eV": -1.08}], "in_r²SCAN": {"bader_charge_without_and_with_the_hole_e": [2.77, 1.78], "species'_gain_of_bader_electrons_with_the_hole": 0.17, "correction_for_the_hole's_images_already_included_eV": 2.37}}, {"line": "Cl 2p3/2", "atom": "Cl2", "which_is": "Cl in SiMe3Cl, bonded to Si, and to Si of the surface", "atoms_like_it_with_itself": 1, "bond_lengths_ang": {"Si": [2.19], "surface Si": [2.28]}, "height_over_the_clean_face's_outermost_heavy_atom_ang": 1.6, "binding_energy_eV": {"r²SCAN": 206.32, "HSE06": 206.3, "PBEsol": 206.27}, "shifts": [{"from": "free SiMe3Cl's Cl bonded to Si", "eV": {"r²SCAN": 1.0, "HSE06": 1.0, "PBEsol": 0.94}, "initial-state_part_in_r²SCAN_eV": 2.59, "final-state_part_in_r²SCAN_eV": -1.59}], "in_r²SCAN": {"bader_charge_without_and_with_the_hole_e": [-0.76, -0.07], "species'_gain_of_bader_electrons_with_the_hole": 0.17, "correction_for_the_hole's_images_already_included_eV": 2.2}}, {"line": "C 1s", "atom": "C3", "which_is": "C in SiMe3Cl, bonded to 3 H and Si", "atoms_like_it_with_itself": 3, "bond_lengths_ang": {"H": [1.09, 1.09, 1.09], "Si": [1.84]}, "height_over_the_clean_face's_outermost_heavy_atom_ang": 2.5, "binding_energy_eV": {"r²SCAN": 290.13, "HSE06": 290.17, "PBEsol": 290.14}, "shifts": [{"from": "free SiMe3Cl's C bonded to 3 H and Si", "eV": {"r²SCAN": -0.01, "HSE06": 0.0, "PBEsol": -0.05}, "initial-state_part_in_r²SCAN_eV": 1.17, "final-state_part_in_r²SCAN_eV": -1.18}], "in_r²SCAN": {"bader_charge_without_and_with_the_hole_e": [-0.79, -1.44], "species'_gain_of_bader_electrons_with_the_hole": 0.1, "range_of_the_like_atoms'_initial-state_shifts_from_this_one_eV": [-0.08, 0.25], "correction_for_the_hole's_images_already_included_eV": 2.33}}, {"line": "Si 2p3/2", "atom": "Si4", "which_is": "surface Si bonded to 3 N, and to Cl of the species", "atoms_like_it_with_itself": 1, "bond_lengths_ang": {"N": [1.62, 1.73, 1.78], "species Cl": [2.28]}, "height_over_the_clean_face's_outermost_heavy_atom_ang": -0.3, "binding_energy_eV": {"r²SCAN": 107.26, "HSE06": 107.33, "PBEsol": 107.15}, "shifts": [{"from": "the substrate's own line", "eV": {"r²SCAN": 0.45, "HSE06": 0.52, "PBEsol": 0.42}, "initial-state_part_in_r²SCAN_eV": 0.52, "final-state_part_in_r²SCAN_eV": -0.07}], "in_r²SCAN": {"bader_charge_without_and_with_the_hole_e": [2.98, 2.76], "correction_for_the_hole's_images_already_included_eV": 1.97}}], "agreement_of_the_functionals": {"shifts_whose_sign_they_agree_on": 4, "shifts_whose_sign_they_disagree_on": 0, "other_shifts_within_0.1_eV_of_zero_in_one_or_more": 1, "their_mean_span": "0.08 eV, or 15% of the shifts' mean size"}, "clean_face's_top_atoms'_binding_energies_in_r²SCAN_eV": ["Si bonded to 3 N, 0.5 Å deep: 107.24", "Si bonded to 4 N, 1.6 Å deep: 106.64"], "structure": {"about": "In Å, with z along the outward normal. The atoms with lines are numbered, and the rest of the species and the slab's nearest atoms follow.", "cell_ang": [[13.158, 0.0, 0.0], [-6.579, 11.395, 0.0], [0.0, 0.0, 23.0]], "atoms": ["Si1 0.00 0.00 0.00", "Cl2 1.56 0.66 -1.39", "C3 -0.49 -1.70 -0.51", "Si4 0.73 1.55 -3.31", "C -1.33 1.27 -0.01", "H -0.99 2.21 0.41", "H -1.68 1.46 -1.03", "H -2.17 0.91 0.59", "C 1.01 -0.01 1.56", "H 0.39 -0.36 2.38", "H 1.87 -0.68 1.47", "H 1.37 0.99 1.80", "H 0.40 -2.34 -0.59", "H -1.15 -2.13 0.25", "H -1.04 -1.71 -1.46", "N -0.88 1.63 -3.24", "N 1.38 0.72 -4.69", "N 1.56 3.11 -3.05", "N -2.56 -2.09 -3.24", "Si -1.78 1.71 -4.63", "Si 0.87 1.49 -6.17", "Si 3.22 3.07 -3.50", "N 1.60 -1.74 -3.26", "Si 0.76 4.56 -3.51", "Si 0.76 -3.08 -3.51", "Si 2.05 -0.89 -4.65", "Si -3.34 -0.72 -3.50", "N 4.02 1.71 -3.24", "N -0.86 1.65 -6.16", "N 1.57 3.09 -6.16", "N -0.39 4.42 -4.74", "N 1.57 -4.53 -3.01", "Si -2.12 -2.92 -4.64"]}, "run_times": ["the ground state of a slab in VASP, in PBEsol and then r²SCAN and then HSE06, with its answer to a field (137 atoms): 898 s on 16 vCPUs (Intel Xeon).", "a core hole of a slab in VASP, in PBEsol and then r²SCAN and then HSE06, 4 runs (137 atoms): 513 to 1,314 s each on 16 vCPUs (AMD EPYC, Intel Xeon)."]}